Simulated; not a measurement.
{"formula": "K3Sc2InO6", "space_group": "C2/m", "property": "refractive index and optical absorption", "method": {"name": "r²SCAN by independent particles, moved to HSE06's gap, without excitons, local fields, phonons or spin–orbit coupling", "program": "dft", "known_error": "In our tests on 54 crystals with direct gaps over 1.2 eV, it missed the refractive index measured below the gap by 3% on average, while Abbe numbers were about a quarter too high, and absorption near the edge was often only half the measured."}, "notes": ["The remaining notes are on the crystal's structure and ground state.", "The gap in r²SCAN is typically 20 to 30% too narrow, by our tests."], "values": {"refractive_index_at_long_wavelengths": 1.86, "electronic_permittivity": 3.47, "refractive_index_at_589_nm": 1.9, "refractive_index_at_589_nm_by_polarisation": {"perpendicular to the ab plane": 1.84, "along b": 1.93, "along a": 1.93}, "birefringence_at_long_wavelengths": 0.084, "birefringence_at_589_nm": 0.093, "abbe_number": 37, "onset_of_direct_absorption_at_1_per_μm_eV": 5.3, "onset_above_band_gap_eV": 0.13, "onset_of_direct_absorption_at_10_per_μm_eV": 5.74, "direct_absorption_at_589_nm_per_μm": 0, "efficiency_of_an_ideal_solar_cell_0.5_μm_thick_by_direct_absorption_percent": 0.0}, "structure": {"cell": {"a": 5.619, "b": 9.731, "c": 6.4, "beta": 107.01}, "sites": [["K", "2a", 0, 0, 0], ["K", "4g", 0, 0.3346, 0], ["Sc", "4h", 0, 0.1668, 0.5], ["In", "2d", 0, 0.5, 0.5], ["O", "4i", 0.2181, 0, 0.6811], ["O", "8j", 0.2316, 0.3288, 0.6815]], "relaxed_in": "r²SCAN", "starting_structure": "a calculated one from the Alexandria database"}, "ground_state": {"method": "r²SCAN", "program": "dft", "energy_above_hull_meV_per_atom": 20, "magnetic_order": "none"}, "notes_on_the_results": {"notes": ["Every transition is moved up by 0.96 eV, which makes the least direct gap 5.29 eV, as in HSE06. The band gap in HSE06 is 5.17 eV, and without phonons nothing is absorbed between the two.", "The transition across r²SCAN's least direct gap, at Γ, is allowed: its Kane energy 2|p|²/m is 4.51 eV, as a mean over polarisations. That is summed over the 2 transitions within about 0.03 eV of the lowest. Another strong transition lies only 0.11 eV higher, and isn't counted.", "Some polarisation reaches 1 per μm at 5.29 eV, and at 5.41 eV all of them do, a spread of 0.11 eV. The first polarisation lies along a and the last perpendicular to the ab plane, 89° apart.", "Up to 12 eV, the mean ε₂, smoothed by 0.1 eV, has peaks of 3.8 at 6.6 eV, 5.6 at 9.3 eV and 5.3 at 9.9 eV.", "The onsets share the error of HSE06's gap. In our tests on crystals other than halides to which it gave 4 to 6 eV, HSE06 missed 14 measured band gaps by 0.4 eV on average, nearly always too narrow, and 28 edges of absorption by as much, either way."]}, "run_times": {"this_property": ["HSE06 single point with band energies (12 atoms, 36 k-points, bands at 7 k-points): 25 s on 16 vCPUs (Intel Xeon).", "r²SCAN single point with independent-particle optics (12 atoms, 100 k-points, 96 bands, k·p interpolation between the k-points): 70 s on 4 vCPUs (Intel Xeon).", "r²SCAN single point with independent-particle optics (12 atoms, 100 k-points, 1 k-point for the optics, 32 empty bands): 21 s on 4 vCPUs (Intel Xeon).", "Together these used 13 vCPU-minutes."]}}